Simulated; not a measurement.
{"formula": "Ca2Ag4F9", "space_group": "C2/c", "property": "plasma frequency and Fermi velocity", "method": {"name": "r²SCAN", "program": "The DFT code and BoltzTraP2 26.3.1", "known_error": "In our tests on 28 metals, its plasma frequencies missed the measured ones by 13% in the median and were mostly too high, most of all in the magnets Fe and FeSn, at 1.7 and 2.6 times the measured."}, "notes": ["BoltzTraP2 interpolated the bands from 368 irreducible k-points. The sums over the Fermi surface are at 300 K, without spin–orbit coupling. The plasma frequency is Drude's, unscreened. All electrons are taken to have one mean free path λ, which isn't calculated. Correlations that make electrons heavier are left out.", "These are the figures of the magnetic order that is given, and can change much with that order.", "The remaining notes are on the crystal's structure and ground state.", "Without a U, r²SCAN can turn an insulating oxide or halide with moments into a metal.", "r²SCAN can give a metal moments that are too large, or that the real one lacks, and can choose the wrong order."], "caution": "The crystal's structure or ground state is in some doubt; see the notes after the results.", "values": {"plasma_frequency_eV": 0.5, "rms_fermi_velocity_1e5_m_per_s": 0.59, "resistivity_times_mean_free_path_1e-16_ohm_m2": 125, "lowest_plasma_frequency_eV": 0.3, "highest_plasma_frequency_eV": 0.68, "resistivity_times_mean_free_path_along_best_axis_1e-16_ohm_m2": 69.6, "resistivity_times_mean_free_path_along_worst_axis_1e-16_ohm_m2": 327, "spin_polarisation_of_current_percent": -100}, "structure": {"cell": {"a": 10.32, "b": 6.229, "c": 13.716, "beta": 92.12}, "sites": [["Ag", "8f", 0.1563, -0.0102, 0.2253], ["Ag", "8f", 0.1618, -0.0031, 0.4881], ["Ca", "8f", 0.0227, 0.5276, 0.8716], ["F", "4e", 0, 0.7284, 0.25], ["F", "8f", 0.0123, 0.1004, 0.3788], ["F", "8f", 0.1412, 0.3728, 0.241], ["F", "8f", 0.1072, 0.3545, 0.5266], ["F", "8f", 0.2024, 0.3225, 0.9078]], "relaxed_in": "r²SCAN", "starting_structure": "a calculated one from the Alexandria database"}, "ground_state": {"method": "r²SCAN", "program": "dft", "energy_above_hull_meV_per_atom": 66, "magnetic_order": "ferromagnetic", "kind_of_order_is_decided_in_this_method": false}, "notes_on_the_results": {"notes": ["The plasma frequency is 0.68 eV at 8° from the normal to the bc plane, 0.42 along b and 0.30 at 8° from c, with a root mean square of 0.50.", "The resistivity times λ is 69.6 × 10⁻¹⁶ Ω m² at 6° from the normal to the bc plane, 153 along b and 327 at 6° from c, with a harmonic mean of 125.", "The mean plasma frequency is 0.00 eV for the majority spin and 0.50 eV for the minority spin, which add in squares. In these sums the two spins have 0.00 and 0.40 states per eV and atom. With one relaxation time, the current's spin polarisation is 100%, in favour of the minority spin.", "The remaining notes are on the crystal's structure and ground state.", "The crystal's relaxation moved far from the starting structure.", "The magnetic order is undecided, since the lowest states are too close to rank with confidence.", "The ground state's Fermi level lies about 0.2 eV below a gap of about 1.9 eV, with 2 holes between them for every 30 atoms."]}, "run_times": {"this_property": ["r²SCAN single point with band energies, 8 runs (30 atoms, 192 k-points, spin-polarised): from 73 s (bands at 57 k-points) to 2.1 min (bands at 160 k-points) on 16 vCPUs (AMD EPYC), summing to 14 min.", "BoltzTraP2, band interpolation and Boltzmann transport, 3 runs (30 atoms, 11 bands): from 3 s (368 irreducible k-points) to 4 s (138 irreducible k-points) on 4 vCPUs (AMD EPYC), summing to 11 s.", "Together these used 3.8 vCPU-hours."]}}